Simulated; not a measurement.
{"material": "amorphous SiO₂/largely crystalline HfO₂ with an oxide layer of 50% B and 50% P", "family": "dipole layers between amorphous silica and largely crystalline hafnia", "design": {"dopant": "P", "codopant": "B", "share": 50}, "added_cations_1e14_per_cm2": {"B": 3.63, "P": 3.63}, "method": "Learned potentials made this structure. NEP89 quenched the two films, and PET-MAD relaxed them, and then, with every mass set to 25 u, melted the middle of the stack at 5000 K, held it at 3200 K for 4.5 ps, cooled it to 1400 K in 9 ps and then to 100 K, and relaxed it. r²SCAN at 500 eV (PAW, Γ point, dipole correction) then relaxed it for up to 12 steps, towards 0.12 eV/Å. Atoms tagged 0 stayed where the potentials put them, and those tagged 2 moved as one body. The undoped stacks' and crystalline oxides' values were calculated beforehand in the DFT code, with the same PAW files. A threshold shift is the vacuum step of a blank, which is the same stack with a layer of HfO₂, less this stack's. In trials with P alone, no chain of bonds joined the silica to the hafnia in 3 of 16 cells. The shift of such a cell is that of two separate faces with the oxide between them, and not of a bonded gate stack.", "check_against_measurements": "This method missed its check: for six elements, differences between mean shifts were 0.32 V off, where 0.25 was allowed and predicting no change gives 0.44. That supports a large change's direction, and not its size. The other quantities are unchecked. No measured shift was compared for B. No measured shift was compared for P.", "limits": "There is no silicon channel, gate metal or fixed charge, and the layer was put at the interface by hand. The potentials have no explicit long-range electrostatics. PET-MAD's energies favour large dipoles more than r²SCAN's do, so it probably exaggerates differences between layers. The slab's free faces can set its gap. The melt's height is fixed by an assumed volume for each oxide, which the added thickness mostly repeats.", "note": "This is one small glass. Its step scatters from glass to glass by 0.6 to 1.2 V, depending on the layer, so only the mean of many is a prediction. A state's shares are as the DFT code divides it among the atoms, and another division would give other shares.", "zero_of_the_shifts": "The blank only adds HfO₂ to HfO₂, which should shift nothing, yet its vacuum step lies 0.26 ± 0.05 V from that of the stack with no layer, for an unknown cause. So the zero of these shifts is unsure by about that much, and those from the blank were mostly more negative than the measured ones.", "threshold_shift_of_all_cells_V": {"mean": -0.343, "standard_error": 0.113, "cells": 126, "mean_from_the_stack_with_no_layer": -0.078}, "left_out_of_the_mean_because": "the gap was under 0.2 eV", "r2SCAN": {"vacuum_step_hafnia_less_silica_eV": 0.78, "slab_gap_eV": 0.023, "highest_filled_state_shares": {"Si": 0.0, "O": 0.96, "Hf": 0.04, "B": 0.0, "P": 0.0}, "lowest_empty_state_shares": {"Si": 0.6, "O": 0.4, "Hf": 0.0, "B": 0.0, "P": 0.0}, "threshold_shift_V": -2.253, "largest_force_left_eV_per_angstrom": 0.083, "dopants": {"B": {"effective_coordination_number": 2.94, "oxygen_bond_angstrom": 1.373, "share_of_its_oxygens_on_Si": 0.55, "share_of_its_oxygens_on_Hf": 0.36}, "P": {"effective_coordination_number": 3.91, "oxygen_bond_angstrom": 1.535, "share_of_its_oxygens_on_Si": 0.31, "share_of_its_oxygens_on_Hf": 0.56}}, "Si_O_Si_bridges": 41, "oxygens_on_one_Si": 13, "O_O_bonds": 0}, "structure_from_the_learned_potentials": {"cell_angstrom": [10.5, 10.5, 29.0], "elements": "Si Si O O O O O Si O O Si O O O Si O O O Si O O Si Si O O O O Si O O O O Si O Si O Si O Si O O O O O Si O Si Si Si O O Si Si O O O O O O Si O O O O O Si O Si Si O Si O O O O Hf O Hf Hf Hf O O O O O O Hf Hf Hf O O O Hf Hf Hf O O O O O Hf O O O O Hf Hf O O Hf O Hf O O O Hf Hf O O O Hf Hf O O Hf O Hf Hf O Hf O Hf O O O O O O O O O O O O O O O O B O O O O B O P O P P O O O O B O B P O", "tags": "000111010100000011001001000110110001111011011111100000000101101100010110222122122112112112122112112122221111222212121212121111222122111111112222111111111111111111111111", "positions_angstrom": [[7.484, 8.54, 5.985], [7.099, 0.85, 5.974], [1.597, 6.34, 5.643], [5.2, 0.257, 11.607], [5.326, 4.818, 11.849], [7.702, 1.26, 11.657], [4.735, 9.194, 8.652], [1.483, 9.574, 10.932], [6.748, 2.186, 5.108], [10.031, 2.117, 11.51], [2.865, 2.581, 6.11], [6.34, 3.605, 7.218], [8.898, 7.745, 6.032], [1.711, 3.65, 5.674], [1.023, 4.974, 6.285], [5.766, 0.5, 6.874], [3.773, 3.726, 14.278], [5.918, 2.548, 10.499], [5.43, 6.338, 5.749], [4.28, 2.982, 5.47], [3.586, 2.147, 12.474], [6.027, 9.98, 8.124], [9.657, 0.68, 7.804], [8.269, 2.559, 13.804], [5.428, 6.012, 7.364], [2.886, 7.628, 7.6], [1.308, 4.886, 7.887], [2.515, 1.258, 16.139], [1.279, 6.317, 10.273], [9.919, 5.189, 6.093], [6.702, 0.244, 9.398], [9.636, 6.084, 11.747], [6.574, 5.019, 8.001], [10.076, 2.051, 8.598], [5.82, 3.424, 5.677], [1.54, 2.827, 9.961], [6.376, 1.027, 10.788], [1.542, 3.553, 13.017], [0.58, 6.831, 11.665], [6.456, 7.503, 5.319], [3.547, 1.284, 9.966], [9.766, 4.825, 9.727], [7.07, 8.876, 7.533], [0.516, 8.463, 11.607], [5.361, 4.032, 10.444], [6.403, 4.91, 9.572], [5.225, 6.213, 12.584], [3.687, 0.848, 11.544], [8.594, 2.516, 12.195], [3.097, 2.569, 7.71], [2.08, 8.963, 5.514], [1.762, 10.338, 6.344], [2.645, 7.499, 5.995], [8.332, 1.097, 6.994], [2.472, 10.2, 7.788], [7.482, 9.965, 5.174], [10.321, 6.966, 8.044], [2.46, 8.759, 9.94], [4.007, 6.961, 5.306], [0.456, 5.741, 9.003], [2.485, 10.342, 11.945], [2.395, 1.121, 5.59], [0.618, 0.215, 10.121], [3.893, 3.957, 9.78], [0.201, 0.15, 6.674], [9.241, 6.435, 6.922], [7.943, 5.784, 7.614], [0.288, 1.835, 10.124], [3.154, 8.936, 8.522], [6.401, 3.658, 15.168], [3.013, 2.677, 9.312], [5.884, 4.93, 5.021], [5.678, 4.209, 21.962], [5.68, 7.71, 21.956], [8.205, 0.716, 22.156], [0.771, 7.746, 19.708], [8.202, 7.714, 22.153], [4.421, 0.709, 23.54], [5.449, 4.247, 19.837], [9.671, 4.212, 23.552], [2.951, 7.706, 22.147], [6.284, 7.461, 12.364], [4.909, 9.712, 18.631], [0.431, 0.722, 21.958], [1.165, 2.423, 20.244], [1.675, 6.042, 20.39], [4.423, 4.207, 23.545], [5.537, 0.803, 19.848], [0.379, 0.565, 19.943], [5.711, 2.461, 23.919], [9.121, 8.132, 15.396], [0.427, 4.21, 21.968], [9.671, 7.713, 23.54], [8.017, 2.489, 18.372], [8.055, 5.8, 18.726], [3.272, 2.455, 23.974], [3.644, 3.939, 17.056], [7.012, 2.368, 20.252], [0.463, 9.464, 23.902], [2.477, 8.371, 14.137], [1.84, 9.46, 22.435], [0.429, 7.708, 21.958], [2.955, 0.713, 22.149], [3.272, 9.457, 23.96], [5.203, 6.323, 16.921], [8.154, 9.425, 18.787], [0.534, 4.414, 19.795], [4.392, 8.759, 16.316], [8.522, 5.968, 23.973], [9.675, 0.714, 23.543], [5.682, 0.72, 21.96], [1.835, 2.46, 22.448], [9.075, 6.121, 16.843], [5.711, 9.461, 23.907], [1.63, 4.421, 18.191], [7.087, 5.962, 22.445], [2.426, 8.462, 16.297], [8.203, 4.213, 22.165], [7.131, 7.631, 18.59], [3.273, 5.962, 23.971], [5.533, 10.388, 16.684], [7.09, 9.464, 22.444], [0.793, 7.132, 15.999], [1.369, 6.413, 13.032], [4.713, 7.507, 18.389], [7.024, 9.815, 20.332], [4.42, 7.707, 23.535], [1.835, 5.957, 22.447], [8.524, 9.463, 23.971], [4.758, 4.823, 15.736], [0.462, 5.964, 23.919], [7.087, 2.464, 22.45], [1.714, 9.581, 20.24], [4.46, 2.465, 19.726], [10.015, 8.287, 17.774], [1.84, 2.354, 17.119], [9.733, 9.234, 20.021], [6.701, 0.863, 18.11], [4.49, 5.937, 19.54], [9.27, 3.886, 18.984], [8.523, 2.462, 23.979], [5.711, 5.961, 23.912], [0.463, 2.459, 23.922], [2.952, 4.209, 22.162], [3.119, 6.157, 14.961], [8.292, 2.508, 16.314], [6.987, 8.398, 14.497], [7.043, 5.573, 20.391], [2.39, 3.587, 17.468], [6.574, 1.117, 15.123], [7.48, 9.378, 16.599], [4.091, 1.158, 16.41], [8.422, 4.034, 11.594], [6.47, 7.433, 13.75], [5.795, 6.236, 14.159], [9.9, 7.35, 16.533], [2.561, 7.787, 18.208], [7.33, 2.438, 15.125], [2.704, 2.882, 13.603], [3.704, 6.772, 12.56], [9.31, 0.893, 18.716], [2.292, 1.691, 14.563], [1.813, 10.317, 16.4], [9.273, 4.962, 11.022], [6.737, 4.177, 18.21], [7.847, 8.641, 15.549], [2.66, 6.928, 13.745], [9.833, 6.266, 19.582]]}, "structure_after_r2SCAN": {"cell_angstrom": [10.5, 10.5, 29.0], "elements": "Si Si O O O O O Si O O Si O O O Si O O O Si O O Si Si O O O O Si O O O O Si O Si O Si O Si O O O O O Si O Si Si Si O O Si Si O O O O O O Si O O O O O Si O Si Si O Si O O O O Hf O Hf Hf Hf O O O O O O Hf Hf Hf O O O Hf Hf Hf O O O O O Hf O O O O Hf Hf O O Hf O Hf O O O Hf Hf O O O Hf Hf O O Hf O Hf Hf O Hf O Hf O O O O O O O O O O O O O O O O B O O O O B O P O P P O O O O B O B P O", "tags": "000111010100000011001001000110110001111011011111100000000101101100010110222122122112112112122112112122221111222212121212121111222122111111112222111111111111111111111111", "positions_angstrom": [[7.484, 8.54, 5.985], [7.099, 0.85, 5.974], [1.597, 6.34, 5.643], [5.268, 0.239, 11.572], [5.496, 4.751, 11.848], [7.762, 1.316, 11.629], [4.735, 9.194, 8.652], [1.521, 9.612, 10.943], [6.748, 2.186, 5.108], [10.117, 2.159, 11.452], [2.865, 2.581, 6.11], [6.34, 3.605, 7.218], [8.898, 7.745, 6.032], [1.711, 3.65, 5.674], [1.023, 4.974, 6.285], [5.766, 0.5, 6.874], [3.95, 3.99, 14.09], [5.979, 2.522, 10.393], [5.43, 6.338, 5.749], [4.28, 2.982, 5.47], [3.818, 2.127, 12.557], [6.027, 9.98, 8.124], [9.657, 0.68, 7.804], [8.573, 2.684, 13.702], [5.428, 6.012, 7.364], [2.886, 7.628, 7.6], [1.308, 4.886, 7.887], [2.881, 1.315, 16.002], [1.344, 6.361, 10.242], [9.919, 5.189, 6.093], [6.751, 0.224, 9.378], [9.787, 6.054, 11.8], [6.574, 5.019, 8.001], [10.076, 2.051, 8.598], [5.82, 3.424, 5.677], [1.58, 2.855, 9.895], [6.442, 1.024, 10.767], [1.802, 3.641, 12.734], [0.703, 6.853, 11.677], [6.456, 7.503, 5.319], [3.599, 1.322, 9.986], [9.808, 4.881, 9.713], [7.07, 8.876, 7.533], [0.564, 8.485, 11.603], [5.431, 4.008, 10.433], [6.435, 4.926, 9.562], [5.445, 6.213, 12.458], [3.768, 0.877, 11.564], [8.693, 2.571, 12.107], [3.097, 2.569, 7.71], [2.08, 8.963, 5.514], [1.762, 10.338, 6.344], [2.645, 7.499, 5.995], [8.332, 1.097, 6.994], [2.472, 10.2, 7.788], [7.482, 9.965, 5.174], [10.321, 6.966, 8.044], [2.497, 8.787, 9.955], [4.007, 6.961, 5.306], [0.495, 5.772, 9.003], [2.506, 10.435, 11.923], [2.395, 1.121, 5.59], [0.656, 0.224, 10.086], [3.956, 3.975, 9.771], [0.201, 0.15, 6.674], [9.241, 6.435, 6.922], [7.943, 5.784, 7.614], [0.354, 1.848, 10.079], [3.154, 8.936, 8.522], [6.7, 3.787, 15.007], [3.068, 2.699, 9.314], [5.884, 4.93, 5.021], [6.25, 4.442, 21.764], [6.252, 7.943, 21.757], [8.778, 0.949, 21.958], [1.348, 7.964, 19.525], [8.775, 7.947, 21.955], [4.994, 0.942, 23.341], [6.004, 4.468, 19.665], [10.243, 4.445, 23.353], [3.524, 7.939, 21.948], [6.496, 7.428, 12.083], [5.356, 9.961, 18.473], [1.003, 0.955, 21.759], [1.715, 2.668, 20.083], [2.216, 6.238, 20.191], [4.995, 4.44, 23.346], [6.078, 1.009, 19.674], [0.968, 0.81, 19.715], [6.284, 2.694, 23.721], [9.431, 8.292, 14.999], [0.999, 4.443, 21.77], [10.244, 7.946, 23.342], [8.524, 2.714, 18.216], [8.594, 6.012, 18.498], [3.844, 2.688, 23.775], [4.098, 3.893, 16.883], [7.552, 2.599, 20.06], [1.035, 9.697, 23.704], [2.843, 8.53, 13.884], [2.412, 9.693, 22.236], [1.001, 7.941, 21.759], [3.528, 0.946, 21.95], [3.845, 9.69, 23.762], [5.568, 6.408, 16.74], [8.701, 9.719, 18.523], [1.057, 4.639, 19.607], [4.856, 8.859, 16.231], [9.094, 6.201, 23.774], [10.247, 0.946, 23.344], [6.254, 0.953, 21.762], [2.408, 2.693, 22.249], [9.402, 6.367, 16.553], [6.283, 9.694, 23.708], [2.102, 4.465, 17.98], [7.66, 6.195, 22.246], [2.879, 8.513, 16.14], [8.775, 4.446, 21.967], [7.499, 7.838, 18.36], [3.845, 6.195, 23.772], [5.942, 10.556, 16.527], [7.662, 9.697, 22.245], [1.111, 7.394, 15.758], [1.601, 6.508, 12.989], [5.416, 7.71, 18.191], [7.592, 10.02, 20.117], [4.992, 7.94, 23.336], [2.407, 6.19, 22.249], [9.096, 9.696, 23.773], [5.078, 4.933, 15.59], [1.034, 6.197, 23.72], [7.66, 2.696, 22.251], [2.276, 9.825, 20.07], [5.026, 2.687, 19.503], [10.21, 8.604, 17.396], [2.407, 2.23, 17.265], [10.308, 9.477, 19.719], [7.231, 1.028, 17.908], [5.063, 6.175, 19.366], [9.777, 4.135, 18.786], [9.096, 2.695, 23.78], [6.283, 6.194, 23.713], [1.036, 2.692, 23.723], [3.524, 4.442, 21.964], [3.415, 6.394, 14.894], [8.676, 2.752, 16.156], [7.293, 8.514, 14.123], [7.624, 5.819, 20.191], [2.886, 3.542, 17.41], [6.976, 1.266, 15.021], [7.78, 9.48, 16.259], [4.471, 1.196, 15.951], [8.463, 4.074, 11.501], [6.744, 7.513, 13.466], [6.075, 6.346, 13.988], [10.194, 7.617, 16.216], [2.86, 7.989, 18.044], [7.674, 2.604, 15.024], [2.9, 3.059, 13.512], [3.921, 6.751, 12.416], [9.829, 1.139, 18.53], [2.379, 2.066, 14.615], [2.204, 10.358, 16.155], [9.354, 5.0, 11.016], [7.254, 4.409, 18.028], [8.15, 8.781, 15.185], [2.929, 7.059, 13.614], [10.406, 6.526, 19.246]]}, "run_times": ["melt and quench of 2 cells with the learned potential PET-MAD, 64 runs (168 atoms): 2,124 to 6,098 s each on 4 vCPUs (AMD EPYC, Intel Xeon).", "r²SCAN relaxation, 128 runs (168 atoms): 118 to 1,279 s each on 16 vCPUs (AMD EPYC, Intel Xeon).", "HSE06 single point, 4 runs (168 atoms): 417 to 1,063 s each on 16 vCPUs (AMD EPYC, Intel Xeon)."]}